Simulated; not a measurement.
{"formula": "K3Ho3PaS8", "space_group": "R-3m", "property": "refractive index and optical absorption", "method": {"name": "r²SCAN+rVV10 by independent particles, moved to HSE06's gap, without excitons, local fields, phonons or spin–orbit coupling", "program": "our DFT code", "known_error": "We have no test on magnets or with 4f electrons held in the core, and in our tests on 54 other crystals with direct gaps over 1.2 eV, it missed the refractive index measured below the gap by 3% on average."}, "notes": ["Spin–orbit coupling, which is left out, splits a partly filled f shell, and may change the gap and this spectrum markedly.", "The onsets share the error of HSE06's gap. We have no test on such magnets, and in our tests on four magnetic dioxides of actinides HSE06 missed the measured gap by 0.3 eV on average.", "The remaining notes are on the crystal's structure and ground state.", "Few compounds of Pa have been made, so a missing competing phase is likelier than usual.", "Ho is calculated as trivalent, with its 4f electrons held in the core, so their moment and levels are left out. Its PAW file is pslibrary's, regenerated with an added f projector that was set by agreement with VASP.", "A partly filled 5f shell has several states in r²SCAN, and a calculation can end in one that is up to 0.1 eV per atom above the lowest, with another gap and another ranking of the magnetic orders.", "r²SCAN puts the filled 5f levels of protactinium too high and the empty ones too low, so the real gap may be much wider than r²SCAN's.", "The ground state's values with spin–orbit coupling are our DFT code's without it, plus the changes that VASP finds in r²SCAN, since our DFT code can't add it with our PAW files that hold 4f electrons in the core.", "r²SCAN+rVV10 can choose the wrong magnetic order, or give one to a crystal that really has none."], "caution": "Some of these results are doubtful; see the notes after them.", "values": {"refractive_index_at_long_wavelengths": 2.11, "electronic_permittivity": 4.43, "refractive_index_at_589_nm": 2.23, "refractive_index_at_589_nm_by_polarisation": {"across c": 2.31, "along c": 2.07}, "birefringence_at_long_wavelengths": 0.142, "birefringence_at_589_nm": 0.239, "abbe_number": null, "onset_of_direct_absorption_at_1_per_μm_eV": 2.02, "onset_above_band_gap_eV": 0.17, "onset_of_direct_absorption_at_10_per_μm_eV": 4.65, "direct_absorption_at_589_nm_per_μm": 1.9, "efficiency_of_an_ideal_solar_cell_0.5_μm_thick_by_direct_absorption_percent": 15.7}, "structure": {"cell": {"a": 7.993, "c": 22.027}, "sites": [["K", "9d", 0.5, 0, 0.5], ["Ho", "9e", 0.5, 0, 0], ["Pa", "3a", 0, 0, 0], ["S", "6c", 0, 0, 0.2663], ["S", "18h", 0.1669, 0.8331, 0.0667]], "relaxed_in": "r²SCAN+rVV10", "starting_structure": "a calculated one from the Alexandria database"}, "ground_state": {"method": "r²SCAN+rVV10", "program": "our DFT code", "energy_above_hull_meV_per_atom": 21, "magnetic_order_without_4f_moments": "antiferromagnetic", "kind_of_order_is_decided_in_this_method": false}, "notes_on_the_results": {"notes": ["Every transition is moved up by 1.28 eV, which makes the least direct gap 1.85 eV, as in HSE06. That is also its band gap.", "The transition across r²SCAN+rVV10's least direct gap is forbidden or nearly so: its Kane energy 2|p|²/m is under 0.01 eV. The first transition at that point whose mean Kane energy is 1 eV or more lies 2.68 eV higher.", "The polarisations' onsets lie close together: their spread, from where one reaches 1 per μm to where all do, is 0.06 eV.", "Up to 9 eV, the mean ε₂, smoothed by 0.1 eV, has peaks of 0.41 at 2.2 eV, 0.25 at 3.3 eV, 6.1 at 5.3 eV and 6.8 at 8.3 eV.", "Light of 589 nm lies above the direct gap, so the index there is the real part of a complex one, which we haven't tested and which can change fast with the wavelength. The mean index doesn't rise from 656 nm to 486, where it is 2.21 and 2.15, so it has no Abbe number.", "Sunlight (AM1.5G) offers 18.2 mA/cm² above the band gap of 1.85 eV, of which a film 500 nm thick on a mirror, with no reflection at its front, absorbs 11.1. With only the radiative loss of a perfect absorber with that gap, a film's efficiency would be 15.7%. That is as uncertain as the absorption near the edge.", "The shift exceeds the gap that it corrects, so the strength of the absorption near the edge is uncertain. Where that absorption is strong, the index is uncertain too, even at long wavelengths. In a magnet one shift for all transitions is crude, and those within an ion's own shell, which colour many such crystals, are missing. With Pa, spin–orbit coupling could lower the edge by anything from almost nothing to about 1.2 eV, and no value from this spectrum is corrected for that. If p, d or f levels of Pa form a band edge, spin–orbit coupling mixes them, which can brighten a weak or forbidden transition, though not one that parity forbids. The 4f electrons of Ho are held in the core, so every transition from or to them is missing, and the real crystal can absorb light below these onsets. r²SCAN+rVV10 misplaces the f levels of Pa, so the transitions from or to them are unreliable.", "The order of its spins splits polarisations that the given structure makes alike, so the spread of the onsets is unsure, and the birefringence may owe something to that order.", "The remaining notes are on the crystal's structure and ground state.", "The ground state's moments on protactinium are the spins alone, without the orbital moments that spin–orbit coupling brings. The real moments on protactinium, and their order, may be quite different, or they may vanish.", "The magnetic order is undecided, since the lowest states are too close to rank with confidence. The spins lie 8.0 Å or more apart and hardly couple, so they would be paramagnetic at all but the lowest temperatures.", "The gap depends on the order: in r²SCAN+rVV10 and on the same k-points, another state, with a net moment of 1.0 μB per formula unit, has a gap that is 0.06 eV narrower.", "The ground state's band edges weren't searched for again with spin–orbit coupling, so its gap with that may be too wide."]}, "run_times": {"this_property": ["Our DFT code, HSE06 single point with band energies, 2 runs (30 atoms, 15 k-points, bands at 7 k-points, spin-polarised): 17 to 23 min each on 32 vCPUs (Intel Xeon).", "Our DFT code, PBEsol+U single point, 2 runs (30 atoms, 4 k-points, spin-polarised): 41 s to 4.5 min each on 4 vCPUs (Intel Xeon).", "Our DFT code, PBEsol+U search for the lowest filling of the orbitals (30 atoms, 4 k-points, spin-polarised, light settings): 27 s on 4 vCPUs (Intel Xeon).", "Our DFT code, r²SCAN+rVV10 single point with independent-particle optics, 2 runs (30 atoms, 64 k-points, spin-polarised): 93 s (1 k-point for the optics, 100 empty bands) and 73 min (199 empty bands, k·p interpolation between the k-points) on 16 vCPUs (Intel Xeon).", "Together these used 41 vCPU-hours."]}}